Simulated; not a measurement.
{"material": "amorphous Ge₄₃Si₂₀Se₃₇", "family": "selector and phase-change alloys", "design": {"base": "Ge", "second": "Si", "second_percent": 20, "third": "Se", "third_percent": 37, "fourth": null, "fourth_percent": 0}, "nominal_atomic_percent": {"Ge": 43.0, "Se": 37.0, "Si": 20.0}, "method": "One cell of this glass, which learned potentials quenched from the melt and DFT then relaxed. One cell's values scatter about the glass's. The melts were cooled under a load, which was chosen to bring six trial glasses near their measured densities. So fast a quench leaves more disorder than a real glass has, and the composition may really crystallise or unmix. VASP then calculated the cells in r²SCAN+rVV10 at one k-point, without spin. A cell counts as relaxed if no force is over 0.15 eV/Å. A learned potential proposes how the ions follow a strain or a field, and directions in which it slides are pinned. That can leave one cell's modulus a fifth too high. The moduli are Voigt's averages, an upper bound. Neighbours are counted within 0.4 Å of the sum of their covalent radii but not across four-membered rings, and their means are over the atoms. The mean bond length averages each kind of bond's median. The formation energy is from the elements' crystals and molecules, whose runs had their own cutoff and k-meshes, with no correction. The electrons' responses are plain r²SCAN's. The spectrum is of independent electrons on a finer mesh, with the empty bands raised by HSE06's shift. Tauc's line is fitted where α is 100,000 to 400,000 per cm. The index is at 1550 nm, from that spectrum alone. The index leaves out the defects' absorption, below the Tauc gap or under 0.25 eV in r²SCAN. A nearly gapless cell's index can be a fifth from the others'.", "check_against_measurements": {"summary": "Against measurements on chalcogenide films and glasses, this method's mean error, and its root-mean-square error in a change, were: density 3% low and 4% (32 cases, and 1 with no value); Young's modulus 14% low and 20% (32 cases); index 7% high and 11% (18 cases); dielectric constant κ 4% high and 24% (8 cases, and 2 with no value); Tauc gap 22% low and 29% (27 cases). Over amorphous materials of all sorts, they were 1% high and 2% for 50 bond lengths, and 1% high and 13% for 53 coordination numbers. Between like materials the Tauc gap did no better than predicting no change. There were too few cases to judge dielectric constant κ. No formation energy or thermal conductivity was compared.", "properties": {"density": {"bar": "met", "least_change_taken_as_resolved": "10%"}, "Young's modulus": {"bar": "missed, with an error in a change of 20%, against a bar of 13% and 44% for predicting no change", "least_change_taken_as_resolved": "22%"}, "refractive index": {"bar": "missed, with an error in a change of 11%, against a bar of 3.5% and 22% for predicting no change", "least_change_taken_as_resolved": "13%"}, "mean bond length": {"bar": "missed, with an error in a change of 2.7% among films, against a bar of 2% and 22% for predicting no change", "least_change_taken_as_resolved": "4%"}, "mean coordination number": {"bar": "missed, with an error in a change of 13% (15% among films), against a bar of 10% and 69% for predicting no change", "least_change_taken_as_resolved": "17%"}}, "failed": {"Tauc gap, between like materials": "an error in a change of 29%, against a bar of 9% and 24% for predicting no change"}}, "atoms_in_the_cell": {"Ge": 43, "Se": 37, "Si": 20}, "density_g_per_cm3": 4.317, "youngs_modulus_gpa": 46.071, "mean_coordination": 3.24, "mean_bond_length_angstrom": 2.415, "formation_energy_ev_per_atom": -0.067, "static_dielectric_constant": 14.5, "refractive_index": 3.636, "tauc_gap_ev": 0.868, "bulk_modulus_gpa": 30.015, "shear_modulus_gpa": 18.515, "electronic_dielectric_constant": 11.011, "hse06_gap_between_levels_at_gamma_ev": 0.69, "failures": [], "structure_from_the_learned_potential": {"cubic_cell_side_angstrom": 13.704, "positions_angstrom": {"Ge": [[0.706, 11.587, 2.459], [7.204, 7.701, 11.77], [3.93, 13.129, 3.727], [12.039, 8.703, 1.543], [9.879, 12.87, 12.459], [10.855, 10.323, 3.026], [0.059, 1.062, 3.36], [2.627, 11.268, 10.973], [4.468, 3.061, 3.747], [3.432, 1.337, 5.192], [2.031, 13.696, 2.247], [0.98, 1.452, 5.571], [0.344, 12.811, 6.649], [11.563, 9.101, 5.062], [9.835, 0.229, 2.792], [5.015, 7.698, 12.944], [5.348, 5.093, 4.941], [2.178, 7.89, 2.096], [8.934, 0.724, 0.413], [6.929, 4.332, 6.808], [3.975, 8.049, 6.304], [1.335, 11.12, 4.901], [11.129, 9.362, 13.076], [4.347, 11.929, 8.389], [7.853, 8.29, 4.279], [6.518, 8.439, 6.432], [8.808, 5.943, 4.121], [1.315, 9.445, 12.306], [10.006, 2.727, 9.126], [2.427, 3.992, 2.699], [4.106, 9.083, 2.962], [8.663, 9.406, 12.823], [3.79, 8.714, 9.095], [7.939, 12.643, 3.968], [5.56, 7.476, 4.085], [12.132, 12.634, 3.183], [0.682, 9.521, 1.041], [12.754, 9.053, 11.276], [3.02, 7.795, 11.39], [2.871, 5.746, 1.048], [5.28, 9.552, 0.877], [0.801, 7.153, 3.916], [5.402, 10.719, 6.32]], "Se": [[10.369, 0.102, 10.288], [0.42, 7.917, 7.385], [8.906, 5.489, 7.567], [8.899, 11.737, 7.576], [8.893, 5.708, 1.667], [1.532, 2.713, 8.985], [13.349, 1.839, 0.064], [8.326, 5.607, 11.495], [4.935, 10.475, 10.495], [13.468, 0.171, 10.506], [5.813, 4.451, 8.939], [12.112, 7.088, 10.082], [6.317, 2.184, 2.549], [10.387, 8.787, 7.11], [11.721, 11.693, 13.355], [13.16, 5.605, 13.203], [11.667, 1.72, 7.538], [0.168, 3.778, 5.876], [3.2, 1.244, 0.504], [2.291, 5.574, 10.895], [2.141, 10.646, 8.629], [5.181, 5.703, 0.514], [9.737, 2.791, 13.317], [6.74, 0.499, 9.525], [4.319, 1.376, 7.409], [8.114, 11.46, 11.491], [4.21, 11.579, 0.124], [11.864, 3.613, 10.488], [10.17, 2.546, 3.468], [7.877, 2.209, 6.229], [11.213, 6.562, 4.673], [6.756, 0.658, 13.062], [3.401, 5.436, 6.38], [3.468, 13.58, 10.851], [6.993, 8.116, 9.394], [11.866, 12.377, 5.576], [12.31, 10.623, 9.543]], "Si": [[8.493, 12.792, 9.502], [6.05, 13.605, 2.801], [1.623, 4.819, 12.93], [0.233, 2.969, 2.035], [13.027, 2.111, 9.292], [8.427, 10.393, 3.104], [12.451, 4.699, 1.526], [7.54, 5.876, 9.364], [12.218, 8.636, 8.423], [1.657, 2.381, 12.911], [0.254, 8.981, 5.357], [1.703, 1.308, 10.799], [1.673, 5.077, 4.753], [7.129, 12.406, 6.216], [12.464, 6.654, 2.772], [10.238, 3.856, 1.567], [3.728, 10.903, 4.571], [6.214, 12.579, 0.68], [6.484, 0.732, 7.22], [7.486, 10.525, 0.952]]}}, "structure_relaxed_by_dft": {"cubic_cell_side_angstrom": 13.647, "positions_angstrom": {"Ge": [[0.759, 11.577, 2.459], [7.257, 7.638, 11.746], [3.915, 13.088, 3.716], [11.999, 8.687, 1.536], [9.821, 12.799, 12.436], [10.818, 10.292, 3.033], [13.626, 1.103, 3.383], [2.611, 11.186, 10.912], [4.441, 3.035, 3.738], [3.382, 1.345, 5.209], [1.996, 0.086, 2.269], [0.926, 1.438, 5.584], [0.289, 12.761, 6.722], [11.498, 9.009, 5.03], [9.86, 0.23, 2.796], [5.034, 7.659, 12.857], [5.303, 5.066, 4.902], [2.222, 7.867, 2.058], [8.89, 0.702, 0.455], [6.89, 4.318, 6.752], [3.913, 8.047, 6.295], [1.337, 11.123, 4.943], [11.134, 9.328, 13.001], [4.242, 11.916, 8.295], [7.843, 8.264, 4.22], [6.539, 8.321, 6.446], [8.79, 5.923, 4.078], [1.336, 9.36, 12.277], [9.828, 2.732, 8.973], [2.426, 3.973, 2.675], [4.118, 9.049, 2.976], [8.671, 9.352, 12.807], [3.749, 8.639, 9.03], [7.936, 12.611, 3.939], [5.573, 7.426, 4.093], [12.132, 12.556, 3.166], [0.715, 9.517, 1.072], [12.745, 9.034, 11.207], [3.023, 7.73, 11.316], [2.87, 5.727, 1.031], [5.264, 9.498, 0.869], [0.828, 7.126, 3.875], [5.402, 10.626, 6.357]], "Se": [[10.252, 0.093, 10.261], [0.405, 7.817, 7.31], [8.933, 5.406, 7.501], [8.835, 11.617, 7.558], [8.869, 5.718, 1.607], [1.442, 2.748, 8.973], [13.314, 1.82, 0.064], [8.317, 5.511, 11.472], [4.918, 10.446, 10.347], [13.325, 0.249, 10.565], [5.81, 4.488, 8.898], [12.13, 7.036, 10.054], [6.308, 2.216, 2.527], [10.314, 8.675, 7.071], [11.699, 11.672, 13.324], [13.084, 5.601, 13.087], [11.553, 1.699, 7.481], [0.125, 3.809, 5.895], [3.258, 1.317, 0.551], [2.304, 5.514, 10.829], [2.086, 10.496, 8.577], [5.178, 5.624, 0.455], [9.792, 2.713, 13.254], [6.656, 0.432, 9.46], [4.314, 1.49, 7.402], [8.032, 11.395, 11.489], [4.148, 11.535, 0.145], [11.643, 3.675, 10.36], [10.129, 2.589, 3.479], [7.835, 2.183, 6.159], [11.227, 6.48, 4.646], [6.714, 0.665, 13.012], [3.364, 5.424, 6.379], [3.384, 13.506, 10.86], [7.186, 8.121, 9.393], [11.785, 12.371, 5.555], [12.27, 10.58, 9.447]], "Si": [[8.419, 12.677, 9.471], [6.033, 13.58, 2.786], [1.608, 4.798, 12.876], [0.245, 2.994, 2.037], [12.872, 2.149, 9.268], [8.406, 10.339, 3.071], [12.417, 4.69, 1.475], [7.594, 5.855, 9.32], [12.161, 8.566, 8.372], [1.683, 2.389, 12.879], [0.258, 8.956, 5.323], [1.652, 1.325, 10.775], [1.651, 5.035, 4.751], [7.101, 12.333, 6.173], [12.433, 6.628, 2.712], [10.217, 3.847, 1.539], [3.716, 10.842, 4.598], [6.154, 12.535, 0.676], [6.439, 0.722, 7.17], [7.448, 10.506, 0.945]]}}, "run_times": ["melt and quench on a learned NEP in LAMMPS, and an anneal on PET-MAD-S 1.6, 6 runs (100 atoms): 1,031 to 1,481 s each on 4 vCPUs (AMD EPYC, Intel Xeon).", "r²SCAN+rVV10 relaxation in VASP, 6 runs (100 atoms): 332 to 3,028 s each on 16 vCPUs (AMD EPYC, Intel Xeon).", "r²SCAN response to a field in VASP, 3 runs (100 atoms): 2,165 to 2,889 s each on 16 vCPUs (AMD EPYC).", "r²SCAN+rVV10 force constants in VASP, 3 runs (100 atoms): 484 to 1,434 s each on 16 vCPUs (AMD EPYC).", "r²SCAN+rVV10 elastic constants in VASP, 6 runs (100 atoms): 586 to 1,346 s each on 16 vCPUs (AMD EPYC, Intel Xeon).", "HSE06 levels in VASP, 4 runs (100 atoms): 99 to 224 s each on 16 vCPUs (AMD EPYC, Intel Xeon).", "r²SCAN optical spectrum in VASP, 4 runs (100 atoms): 426 to 622 s each on 16 vCPUs (AMD EPYC, Intel Xeon).", "r²SCAN response to a field in VASP, with no result: 55 s on 16 vCPUs (Intel Xeon)."]}